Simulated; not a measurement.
{"formula": "CsV3O6(TeO3)2", "space_group": "P6_3", "property": "orbital make-up of the electronic states", "method": {"name": "r²SCAN, with Löwdin's projections of the states", "program": "our DFT code", "known_error": "In our tests on 61 crystals, our DFT code and VASP agreed within 0.05 eV on a centre and 1 point on a share nine times in ten, but another choice of orbitals often changes a share by 10 to 60% of itself, and typically moves a centre by 0.1 eV, or by 0.3 for an early metal's d and 0.7 for a metal's p."}, "notes": ["Our DFT code projects the states on free atoms' orbitals, made orthogonal by Löwdin's method, and our own script averages over energy, so counts and shares are approximate.", "A shell's centre is the mean energy of the middle 80% of its filled states, over all its element's atoms, and its marks are the means around their 10% and 90% points. Its count includes its share of the bonds, so a formally empty shell has one too.", "What a shell has below the lowest energy that is counted, as in the 2s bands of N, O and F, is left out, so its count can be short.", "Energies are from the valence-band top, and states are counted down to −12 eV, or −17 for Cs 5p and Te 5s. A shell may have gaps between its marks, so its centre is a mean and needn't be a level. Weight in a distant band can pull a mark far out, and the centre too.", "The shares of the highest filled and the lowest empty state are means over any states that are degenerate with them. Those within 0.3 eV can differ, since a flatter band nearby can outweigh that state.", "The rest of the states lies in shells that aren't named, such as most elements' outer s, or in no orbital, as between the atoms. Most metals' empty p shells aren't projected on, so their neighbours' counts and shares take in part of that weight.", "The empty d shell of Cs isn't projected on, so the other atoms' shares take in part of that weight.", "These states are calculated without spin–orbit coupling, which would split Cs 5p and Te 5p.", "The remaining notes are on the crystal's structure and ground state.", "In a chromate or an alkali metal's vanadate, the gap in r²SCAN can be too wide, as four were by 15 to 23% in our tests."], "values": {"filled_shells": {"Cs 5p": {"electrons_per_atom": 6.0, "centre_eV": -5.88, "lower_mark_eV": -6.0, "upper_mark_eV": -4.4}, "V 3d": {"electrons_per_atom": 2.9, "centre_eV": -3.17, "lower_mark_eV": -4.9, "upper_mark_eV": -1.3}, "Te 5s": {"electrons_per_atom": 1.3, "centre_eV": -7.85, "lower_mark_eV": -9.9, "upper_mark_eV": -1.1}, "Te 5p": {"electrons_per_atom": 1.8, "centre_eV": -4.07, "lower_mark_eV": -5.6, "upper_mark_eV": -1.2}, "O 2p": {"electrons_per_atom": 4.8, "centre_eV": -2.41, "lower_mark_eV": -5.0, "upper_mark_eV": -0.6}}, "shares_within_0.3_eV_of_the_valence_band_top_percent": {"O 2p": 98, "V 3d": 1, "the rest": 1}, "shares_within_0.3_eV_of_the_conduction_band_bottom_percent": {"V 3d": 70, "O 2p": 22, "Te 5p": 4, "the rest": 4}, "shares_of_the_highest_filled_state_percent": {"O 2p": 98, "V 3d": 1, "the rest": 1}, "shares_of_the_lowest_empty_state_percent": {"V 3d": 70, "O 2p": 21, "Te 5p": 5, "the rest": 4}}, "structure": {"cell": {"a": 7.199, "c": 11.6}, "sites": [["Cs", "2b", "1/3", "2/3", 0.0046], ["V", "6c", 0.1241, 0.3342, 0.6791], ["Te", "2a", 0, 0, 0.4135], ["Te", "2b", "1/3", "2/3", 0.4374], ["O", "6c", 0.0824, 0.5377, 0.6991], ["O", "6c", 0.1174, 0.8688, 0.1482], ["O", "6c", 0.1213, 0.8576, 0.8324], ["O", "6c", 0.1902, 0.7882, 0.5138]], "relaxed_in": "r²SCAN", "starting_structure": "a calculated one from the Materials Project"}, "ground_state": {"method": "r²SCAN", "program": "our DFT code", "energy_above_hull_meV_per_atom": 4, "magnetic_order": "none"}, "notes_on_the_results": {"notes": ["The highest energy at which Cs 5p holds most of the states is −5.81 eV, and the next band begins 0.25 eV above that."]}, "run_times": {"this_property": ["Our DFT code, r²SCAN single point with density of states (36 atoms, 48 k-points, 405-point k-mesh for the density of states): 69 s on 16 vCPUs (AMD EPYC)."]}}